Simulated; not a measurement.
{"formula": "GaAl7N8", "space_group": "Cm", "property": "a dopant's or impurity's charge states, levels and formation energy", "of": {"defect": "Co on Al's site", "site": ["Al", "2a", 0.5827, 0, 0.666]}, "series": ["Guests on Al's site in GaAl7N8 (Cm)", "Co on Al's site in different crystals"], "results": {"r²SCAN": {"method": {"name": "r²SCAN supercell at one k-point, searched from several starting structures in PBEsol, corrected for its size, and set against HSE06's band edges, with the energies of the states that are stable or nearly so from a larger supercell of 128 atoms", "program": "VASP 6.6.1 for the supercells and the alignment of the band edges, and our DFT code for the host's permittivities, gap in HSE06 and competing phases, with our own scripts for the search, the relaxations and the size correction", "known_error": "As it's run here, against 45 measured levels of 3d metals on a site (19 in Si or Ge), this method was 0.21 eV off on average, or 17% of the gap (101% at worst), and mostly too high, where guessing mid-gap is 24% off. Any that it didn't find in the gap (8) count as at its edge. That missed our pass mark, since it often mistook the change from one guest to another. As it's run here, 30 levels of 3d metals were 0.19 eV from measured ones on average, or 22% of their mean depth, and mostly too high. Any that it didn't find in the gap (1) count as at its edge. The tests of the method as it's run here weren't blind: the calculation, and our rules for which values count, were refined after results on those cases had been seen, though nothing was fitted to them. With earlier builds and no larger supercell, a blind test passed our mark on 28 levels of Ti to Cu, nearly all in tetrahedral semiconductors, whose depths were 0.18 eV from measured ones on average (21% of the mean depth), though both in gaps of over 3.5 eV were 0.8 eV too high. Formation energies were checked only for 8 interstitial 3d metals in Si, and were 0.43 eV (16%) from measured ones on average, and mostly too low.", "formation_energies": "They are VASP's, all lowered by 0.07 eV, which is our DFT code's difference from it on single points at a charge of −1, each with its own elements. That is because VASP's PAW files here are lighter."}, "values": {"host_band_gap_in_HSE06_eV": 5.23, "stable_charges": [2, 1, 0, -1], "transition_levels": [{"charges": "+2/+1", "above_valence_band_eV": 0.41, "below_conduction_band_eV": 4.82}, {"charges": "+1/0", "above_valence_band_eV": 1.08, "below_conduction_band_eV": 4.15}, {"charges": "0/-1", "above_valence_band_eV": 2.39, "below_conduction_band_eV": 2.84}], "formation_energy_with_fermi_level_at_valence_band_top_eV": {"+2": 1.11, "+1": 1.53, "0": 2.6, "-1": 4.99, "-2": 10.29}, "formation_energy_with_fermi_level_in_mid_gap_eV": 2.38, "growth_for_these_energies": {"favours_the_defect": "most", "chemical_potentials_from_elements_at_0_K_eV": {"Co": -0.14, "Al": -2.23}, "in_equilibrium_with": ["N₂ gas at 1000 K and 1 bar", "solid CoGa from the Materials Project", "solid GaN from the Materials Project", "solid AlN from the Materials Project"]}, "unpaired_electrons": {"+2": 0, "+1": null, "0": 4, "-1": 3}, "capture_of_a_carrier": {"charge_before": 0, "captures": "electron", "zero_phonon_line_eV": 2.84, "relaxation_energy_eV": 0.57, "mean_phonon_energy_meV": 87, "huang_rhys_factor": 6.5, "classical_barrier_to_nonradiative_capture_eV": 2.28, "emission_peak_if_radiative_eV": 2.27, "emission_width_at_300_K_eV": 0.54}}, "bader_charges": {"method": "Bader's partition of r²SCAN's density in our DFT code, on VASP's structures and spins, in units of e. They are usually much smaller than formal charges.", "by_the_cell's_charge": {"+2": {"guest": 1.32, "atom_that_it_replaces": 2.5, "nearest_neighbours": [{"element": "N", "count": 4, "mean_charge": -1.83}]}, "+1": {"guest": 1.47, "atom_that_it_replaces": 2.5, "nearest_neighbours": [{"element": "N", "count": 4, "mean_charge": -2.04}]}, "0": {"guest": 1.34, "atom_that_it_replaces": 2.5, "nearest_neighbours": [{"element": "N", "count": 4, "mean_charge": -2.17}]}, "−1": {"guest": 1.08, "atom_that_it_replaces": 2.5, "nearest_neighbours": [{"element": "N", "count": 4, "mean_charge": -2.28}]}}}, "second_code": {"method": "Our DFT code repeated the stable states in r²SCAN as single points on VASP's structures and spins, with its own PAW files and its own energies of the elements. It then searched each for a lower electronic state, with the spin free and the atoms held. The structures, the band edges, any change in a larger supercell and any hydrogen-like estimate are taken from the first calculation, so those aren't checked.", "levels_above_valence_band": {"(+2/+1)": {"VASP_eV": 0.41, "dft_eV": 0.41, "difference_as_percent_of_the_gap": 0.0}, "(+1/0)": {"VASP_eV": 1.08, "dft_eV": 1.1, "difference_as_percent_of_the_gap": 0.4}, "(0/−1)": {"VASP_eV": 2.39, "dft_eV": 2.41, "difference_as_percent_of_the_gap": 0.3}}, "formation_energy_from_the_elements_in_mid_gap": {"VASP_eV": 4.53, "dft_eV": 4.46, "difference_as_percent": -1.6}, "search_by_charge": {"+2": "It found no state more than 0.05 eV lower.", "+1": "It found no state more than 0.05 eV lower.", "0": "It found no state more than 0.05 eV lower.", "−1": "It found no state more than 0.05 eV lower."}}}, "HSE06": {"method": {"name": "HSE06 supercell at one k-point, with the atoms relaxed from where r²SCAN left them after a search in PBEsol, and also from where the other hybrid did, and corrected for its size, with r²SCAN's changes of energy in a larger supercell of 128 atoms", "program": "Our DFT code, after the semilocal runs in VASP 6.6.1, with our own scripts for the search, the relaxations and the size correction", "known_error": "As it's run here, against 45 measured levels of 3d metals on a site (19 in Si or Ge), this method was 0.18 eV off on average, or 16% of the gap (101% at worst), where guessing mid-gap is 24% off. Any that it didn't find in the gap (7) count as at its edge. That missed our pass mark, since it often mistook the change from one guest to another. As it's run here, 30 levels of 3d metals were 0.18 eV from measured ones on average, or 21% of their mean depth. Any that it didn't find in the gap (5) count as at its edge. The tests of the method as it's run here weren't blind: the calculation, and our rules for which values count, were refined after results on those cases had been seen, though nothing was fitted to them."}, "values": {"host_band_gap_eV": 5.23, "stable_charges": [1, 0, -1], "transition_levels": [{"charges": "+1/0", "above_valence_band_eV": 0.46, "below_conduction_band_eV": 4.77}, {"charges": "0/-1", "above_valence_band_eV": 2.0, "below_conduction_band_eV": 3.23}], "capture_of_a_carrier": {"charge_before": 0, "captures": "electron", "zero_phonon_line_eV": 3.23, "relaxation_energy_eV": 0.64, "mean_phonon_energy_meV": 88, "huang_rhys_factor": 7.2, "classical_barrier_to_nonradiative_capture_eV": 2.65, "emission_peak_if_radiative_eV": 2.6, "emission_width_at_300_K_eV": 0.58}}}, "DD-RSH-CAM": {"method": {"name": "DD-RSH-CAM supercell at one k-point, with the atoms relaxed from where r²SCAN left them after a search in PBEsol, and also from where the other hybrid did, and corrected for its size, with r²SCAN's changes of energy in a larger supercell of 128 atoms", "program": "Our DFT code, after the semilocal runs in VASP 6.6.1, with our own scripts for the search, the relaxations and the size correction", "known_error": "As it's run here, against 42 measured levels of 3d metals on a site (19 in Si or Ge), this method was 0.23 eV off on average, or 19% of the gap (89% at worst), where guessing mid-gap is 24% off. Any that it didn't find in the gap (7) count as at its edge. That missed our pass mark, since it often mistook the change from one guest to another. It gave no value for 3 more. As it's run here, 27 levels of 3d metals were 0.44 eV from measured ones on average, or 51% of their mean depth. We count that as a miss. Any that it didn't find in the gap (7) count as at its edge. It gave no value for 3 more, which may be the harder ones. The tests of the method as it's run here weren't blind: the calculation, and our rules for which values count, were refined after results on those cases had been seen, though nothing was fitted to them."}, "values": {"host_band_gap_eV": 5.99, "stable_charges": [1, 0, -1], "transition_levels": [{"charges": "+1/0", "above_valence_band_eV": 0.47, "below_conduction_band_eV": 5.51}, {"charges": "0/-1", "above_valence_band_eV": 2.39, "below_conduction_band_eV": 3.59}], "capture_of_a_carrier": {"charge_before": 0, "captures": "electron", "zero_phonon_line_eV": 3.59, "relaxation_energy_eV": 0.75, "mean_phonon_energy_meV": 89, "huang_rhys_factor": 8.4, "classical_barrier_to_nonradiative_capture_eV": 2.71, "emission_peak_if_radiative_eV": 2.85, "emission_width_at_300_K_eV": 0.63}}}}, "formation_energy_from_the_elements_in_mid_gap": {"about": "The guest comes from its element at 0 K, and any atom that it replaces returns to its own, so no compound limits their chemical potentials. The Fermi level is in the middle of HSE06's gap, and each method has its own lowest charge there. The elements have r²SCAN's structures and magnetic orders in each method, but for weak moments and moves worth under 0.05 eV, and any change that r²SCAN found in a larger supercell is added in each. Unless it's noted otherwise, the r²SCAN and rev-vdW-DF2 values are VASP's, shifted by our DFT code's difference from it on single points in r²SCAN. The HSE06 value comes from the same code and supercells as its levels, with no dispersion forces. The rev-vdW-DF2 value comes from single points in VASP on r²SCAN's structures and spins, at each charge within 0.5 eV of the lowest in r²SCAN. HSE06's and rev-vdW-DF2's formation energies haven't been checked against measurements. HSE06's value rests on elemental Co, and a hybrid is poorly suited to a magnetic metal.", "r²SCAN": {"program": "VASP, shifted towards our DFT code", "charge": -1, "energy_eV": 4.46}, "HSE06": {"program": "our DFT code", "charge": -1, "energy_eV": 3.36, "by_charge_with_fermi_level_at_valence_band_top_eV": {"+1": 3.52, "0": 3.98, "−1": 5.98}}, "rev-vdW-DF2": {"program": "VASP, shifted towards our DFT code", "charge": -1, "energy_eV": 4.99}, "agreement": {"on_the_sign": "they agree", "spread_eV": 1.63, "spread_as_percent_of_the_mean_size": 38}}, "explaining_quantities": {"about": "These are for the first supercell, and the charges that came out stable, except those whose energy is only an estimate. Each functional relaxes from the last one's structure, and stops once it's predicted to gain under 8 meV more (16 in r²SCAN, after its first step), so distances may be a few hundredths of an Å off its own minimum, or still the last one's. One k-point can split bonds that should be equal, by as much as 6% for a soft centre in a narrow gap, and so a splitting of that size doesn't show a real distortion. A guest's move off its site may be false too. Orbitals are Kohn–Sham ones at the supercell's one k-point, which misses the band edges, and count from that functional's own valence-band top with no correction for the cell's charge, so they aren't transition levels. The nearest atoms needn't all be bonded.", "host_band_edges_on_r²SCAN's_structure_with_the_mean_potentials_aligned": {"r²SCAN": {"valence_band_top_eV": 0.0, "conduction_band_bottom_eV": 4.48}, "HSE06": {"valence_band_top_eV": -0.63, "conduction_band_bottom_eV": 4.59}}, "host_static_permittivity_in_r²SCAN_principal_values": [8.0, 8.0, 9.3], "r²SCAN": {"moments_and_shares": "within VASP's atomic spheres", "nearest_atoms_of_the_replaced_atom_Å": {"N": [1.89, 1.89, 1.89, 1.91]}, "by_charge": {"+2": {"nearest_atoms_Å": {"N": [1.8, 1.81, 1.81, 1.82]}, "guest_off_its_site_Å": 0.0, "largest_move_of_a_host_atom_Å": 0.09, "the_cell's_moment_μB": 0, "highest_filled_orbital": {"eV": -0.27, "percent_on_the_guest": 10}, "lowest_empty_orbital": {"eV": 0.97, "percent_on_the_guest": 61}}, "+1": {"is_settled": false, "nearest_atoms_Å": {"N": [1.89, 1.91, 1.91, 1.91]}, "guest_off_its_site_Å": 0.0, "largest_move_of_a_host_atom_Å": 0.04, "the_cell's_moment_μB": 5, "moment_on_the_guest_μB": 3.05, "highest_filled_orbital": {"eV": -0.04, "percent_on_the_guest": 17}, "lowest_empty_orbital": {"eV": 0.79, "percent_on_the_guest": 79}}, "0": {"nearest_atoms_Å": {"N": [1.94, 1.95, 1.95, 1.97]}, "guest_off_its_site_Å": 0.0, "largest_move_of_a_host_atom_Å": 0.06, "the_cell's_moment_μB": 4, "moment_on_the_guest_μB": 2.85, "highest_filled_orbital": {"eV": 0.67, "percent_on_the_guest": 78}, "lowest_empty_orbital": {"eV": 1.53, "percent_on_the_guest": 86}}, "-1": {"nearest_atoms_Å": {"N": [2.01, 2.02, 2.02, 2.03]}, "guest_off_its_site_Å": 0.03, "largest_move_of_a_host_atom_Å": 0.15, "the_cell's_moment_μB": 3, "moment_on_the_guest_μB": 2.49, "highest_filled_orbital": {"eV": 1.81, "percent_on_the_guest": 90}, "lowest_empty_orbital": {"eV": 4.07, "percent_on_the_guest": 88}}}}, "HSE06": {"moments_and_shares": "Hirshfeld's and Voronoi's, in our DFT code", "nearest_atoms_of_the_replaced_atom_Å": {"N": [1.89, 1.89, 1.89, 1.91]}, "by_charge": {"+1": {"nearest_atoms_Å": {"N": [1.88, 1.9, 1.9, 1.9]}, "guest_off_its_site_Å": 0.0, "largest_move_of_a_host_atom_Å": 0.04, "the_cell's_moment_μB": 5, "moment_on_the_guest_μB": 3.19, "highest_filled_orbital": {"eV": -0.17, "percent_on_the_guest": 3}, "lowest_empty_orbital": {"eV": 2.19, "percent_on_the_guest": 75}}, "0": {"nearest_atoms_Å": {"N": [1.93, 1.94, 1.94, 1.96]}, "guest_off_its_site_Å": 0.01, "largest_move_of_a_host_atom_Å": 0.05, "the_cell's_moment_μB": 4, "moment_on_the_guest_μB": 3.01, "highest_filled_orbital": {"eV": 0.09, "percent_on_the_guest": 9}, "lowest_empty_orbital": {"eV": 3.1, "percent_on_the_guest": 80}}, "-1": {"nearest_atoms_Å": {"N": [2.01, 2.02, 2.02, 2.03]}, "guest_off_its_site_Å": 0.02, "largest_move_of_a_host_atom_Å": 0.14, "the_cell's_moment_μB": 3, "moment_on_the_guest_μB": 2.58, "highest_filled_orbital": {"eV": 0.76, "percent_on_the_guest": 71}, "lowest_empty_orbital": {"eV": 5.57, "percent_on_the_guest": 63}}}}, "DD-RSH-CAM": {"moments_and_shares": "Hirshfeld's and Voronoi's, in our DFT code", "nearest_atoms_of_the_replaced_atom_Å": {"N": [1.89, 1.89, 1.89, 1.91]}, "by_charge": {"+1": {"nearest_atoms_Å": {"N": [1.87, 1.89, 1.95, 2.1]}, "guest_off_its_site_Å": 0.12, "largest_move_of_a_host_atom_Å": 0.08, "the_cell's_moment_μB": 3, "moment_on_the_guest_μB": 3.19, "highest_filled_orbital": {"eV": -0.25, "percent_on_the_guest": 1}, "lowest_empty_orbital": {"eV": 1.84, "percent_on_the_guest": 8}}, "0": {"nearest_atoms_Å": {"N": [1.93, 1.95, 1.95, 1.97]}, "guest_off_its_site_Å": 0.02, "largest_move_of_a_host_atom_Å": 0.06, "the_cell's_moment_μB": 4, "moment_on_the_guest_μB": 3.3, "highest_filled_orbital": {"eV": -0.06, "percent_on_the_guest": 2}, "lowest_empty_orbital": {"eV": 5.09, "percent_on_the_guest": 78}}, "-1": {"nearest_atoms_Å": {"N": [2.03, 2.04, 2.04, 2.06]}, "guest_off_its_site_Å": 0.01, "largest_move_of_a_host_atom_Å": 0.16, "the_cell's_moment_μB": 3, "moment_on_the_guest_μB": 2.75, "highest_filled_orbital": {"eV": 0.41, "percent_on_the_guest": 10}, "lowest_empty_orbital": {"eV": 7.09, "percent_on_the_guest": 1}}}}}, "structure": {"host": {"relaxed_in": "r²SCAN", "relaxed_by": "our DFT code", "cell": {"a": 10.019, "b": 6.231, "c": 7.364, "beta": 132.87}, "sites": [["Ga", "2a", 0, 0, 0], ["Al", "2a", 0.0854, 0, 0.6667], ["Al", "2a", 0.5012, 0, 0.0005], ["Al", "2a", 0.5827, 0, 0.666], ["Al", "4b", 0.2511, 0.2502, 0.5008], ["Al", "4b", 0.3348, 0.2494, 0.1681], ["N", "2a", 0.3109, 0, 0.0007], ["N", "2a", 0.3929, 0, 0.6667], ["N", "2a", 0.8052, 0, 1], ["N", "2a", 0.8928, 0, 0.6602], ["N", "4b", 0.0613, 0.2506, 0.5008], ["N", "4b", 0.1471, 0.2548, 0.1709]], "starting_structure": "an ordered model of a disordered alloy, made by putting other elements into a structure from the Materials Project or the Crystallography Open Database and relaxing it with the learned potential PET-OMat"}, "defect_in_r²SCAN": {"supercell_vectors_Å": [[-5.009, -6.231, -5.396], [5.009, -6.231, 5.396], [-5.01, -6.231, 5.398]], "the_16_nearest_atoms_from_the_guest_by_charge_Å": {"+2": [["N", 0.54, 0.0, 1.72], ["N", 0.59, -1.49, -0.85], ["N", 0.59, 1.49, -0.85], ["N", -1.82, 0.0, 0.0], ["Al", -2.48, 1.61, -0.92], ["Al", -2.48, -1.61, -0.92], ["Al", -2.48, 0.0, 1.86], ["Al", 2.57, -1.54, -0.88], ["Al", 2.57, 1.54, -0.88], ["Ga", 2.57, 0.0, 1.79], ["Al", -0.01, 1.53, -2.73], ["Al", -0.01, -1.53, -2.73], ["Al", 0.0, 3.15, 0.05], ["Al", 0.0, -3.15, 0.04], ["Al", -0.01, -1.61, 2.71], ["Al", -0.01, 1.61, 2.71]], "+1, not settled": [["N", 0.56, 0.0, 1.81], ["N", 0.62, -1.57, -0.9], ["N", 0.62, 1.57, -0.9], ["N", -1.91, 0.0, 0.0], ["Al", -2.49, 0.0, 1.83], ["Al", -2.5, -1.59, -0.91], ["Al", -2.5, 1.59, -0.91], ["Al", 2.55, -1.56, -0.89], ["Al", 2.55, 1.56, -0.89], ["Ga", 2.55, 0.0, 1.8], ["Al", 0.0, 1.55, -2.72], ["Al", 0.0, -1.55, -2.72], ["Al", 0.02, 3.14, 0.02], ["Al", 0.02, -3.14, 0.02], ["N", 3.14, 0.0, -0.03], ["Al", 0.0, -1.59, 2.72]], "0": [["N", 0.54, 0.0, 1.86], ["N", 0.64, -1.59, -0.94], ["N", 0.64, 1.59, -0.94], ["N", -1.97, 0.0, 0.02], ["Al", -2.49, -1.57, -0.89], ["Ga", 2.5, 0.0, 1.79], ["Al", -2.5, 1.57, -0.89], ["Al", -2.51, 0.0, 1.82], ["Al", 2.53, 1.56, -0.9], ["Al", 2.53, -1.56, -0.9], ["Al", 0.03, 3.11, 0.0], ["Al", 0.03, -3.11, 0.0], ["Al", 0.0, -1.56, -2.71], ["Al", 0.0, 1.56, -2.71], ["N", 3.14, 0.0, -0.04], ["Al", 0.0, -1.58, 2.72]], "-1": [["N", 0.61, 0.0, 1.91], ["N", 0.68, -1.65, -0.94], ["N", 0.68, 1.65, -0.94], ["N", -2.03, 0.0, 0.01], ["Al", -2.47, 1.56, -0.88], ["Al", -2.47, -1.56, -0.88], ["Al", -2.47, 0.0, 1.81], ["Al", 0.04, -1.56, -2.68], ["Al", 0.04, 1.57, -2.68], ["Ga", 2.53, 0.0, 1.81], ["Al", 2.54, 1.56, -0.89], ["Al", 2.54, -1.56, -0.89], ["Al", 0.06, 3.11, 0.0], ["Al", 0.06, -3.11, 0.0], ["Al", 0.04, -1.56, 2.72], ["Al", 0.04, 1.56, 2.72]]}}}, "notes": {"on all the methods": ["Charges from +2 to −4 were calculated, in a supercell of 64 atoms whose images lie 9.6 Å apart. There, at one mean-value k-point, away from Γ, VASP relaxed 190 defect structures with PBEsol, and then, with r²SCAN, the best at each charge that the defect held. A relaxation stops, often at its first step in the second functional, once it is predicted to gain under 4 meV more in the first or 8 meV in the second (16 after its first step), and that gain is counted. One that runs out of steps may have up to 50 meV left. The size correction (after Kumagai and Oba) uses a static permittivity of 8.0 to 9.3 by axis. Of the structures in PBEsol, 20 began from random distortions on the reported site, at charges of +2, +1, 0, −1 and −2. Where PBEsol left other forms near the best there, the lowest few were relaxed in r²SCAN too. Last, three in PBEsol began from the best structure of a nearby charge. That stage found no clearly lower state that is counted. Each of three sites of Al had its own search through the charges. The numbers here are for the site Al3, on which the defect costs least in r²SCAN, to within 0.1 eV, in mid-gap. Of the five sites that Al has, only three were calculated.", "The levels on the other sites are only for information, and are from r²SCAN's energies in the first supercell, counted from HSE06's valence-band top.", "An electron that might trap itself beside it wasn't sought.", "Only the nearest neighbours are listed, so longer bonds may be left out.", "An element's sites are numbered in the order in which the structure lists them.", "Every value leaves out spin–orbit coupling, which in r²SCAN hardly changes the host's gap.", "The host was relaxed with its symmetry kept. On a coarser k-mesh that both codes took, VASP's gap with the supercell's PAW files differs from our DFT code's in HSE06 by −0.008 eV (−0.2%), and in DD-RSH-CAM by −0.045 eV (−0.7%). The conduction-band bottom is set by our DFT code's gap, so depths below it from VASP's cells would change by as much against VASP's own.", "DD-RSH-CAM's share of exact exchange comes from the electronic permittivity in r²SCAN, and wasn't made self-consistent. Fitted to the screening in the random-phase approximation on r²SCAN's bands, its inverse range is 1.44 Å⁻¹.", "The search can still miss a lower structure. In 91 settled defects of a random sample, twelve further random starting structures at each charge that they held lowered the least energy at some Fermi level by over 0.1 eV in 11, in r²SCAN's first supercell. The median of those falls was 0.4 eV (17% of the gap), and the largest 1.9 eV. Counting unstable charges too, 27 of 424 states fell by over 0.1 eV. This record's values include no such further random structures.", "To scale any error here, 0.1 eV is 1.9% of this crystal's gap in HSE06. The tests and other runs of ours that the methods' notes cite mostly used earlier builds of the programs."], "on r²SCAN": ["Aligned by the mean electrostatic potential, HSE06's valence-band top lies 0.63 eV below r²SCAN's, and its conduction-band bottom 0.11 eV above r²SCAN's, whose gap is 4.48 eV with the supercell's settings. Unless it is said below, a deep level stays put while those edges move, so its depth changes by that edge's shift.", "With r²SCAN, VASP also relaxed the states that are stable or nearly so in a larger supercell, of 128 atoms whose images lie 11.8 Å apart, and corrected them likewise. That changed their energies by +0.08 eV at +2, +0.01 eV at +1, +0.02 eV at 0, +0.02 eV at −1 and +0.03 eV at −2. The results include those changes, while the structures and the relaxation that follows a capture are the first cell's. Any other charge takes the change of the nearest one that was repeated. Counting from the valence-band top, the first cell alone gave (+2/+1) at 0.48 eV; (+1/0) at 1.07 eV; (0/−1) at 2.39 eV.", "At a charge of 0, with four unpaired electrons and 79% of the atoms' spin on one Co, it has 4 N at 1.94 to 1.97 Å, where Al had 4 N at 1.89 Å. At a charge of −1, with three unpaired electrons and 91% of the atoms' spin on one Co, it has 4 N at 2.02 Å, where Al had 4 N at 1.89 Å. At a charge of +1, with five unpaired electrons and 69% of the atoms' spin on one Co, it has 4 N at 1.91 Å, where Al had 4 N at 1.89 Å. At a charge of +2, it has 4 N at 1.81 Å, where Al had 4 N at 1.89 Å.", "These energies put the crystal 2 meV per atom above its competing phases of other formulas, which is within the functional's error, so it is taken as level with them, which narrows the chemical potentials' range or fixes them.", "At a charge of 0 the defect can capture an electron from the conduction-band bottom, which frees 2.84 eV. The atoms then move, by 0.7 amu^½ Å in mass-weighted distance, and give 0.57 eV to phonons, so the emission peaks at 2.27 eV. Of that relaxation, 0.24 eV is the correction for the cell's size, mostly for the ions' polarisation beyond it. The motion and its forces are only those within the cell. By the forces that set off that motion, the phonons' mean energy is 87 meV, and so the Huang–Rhys factor is 6.5. That makes the band 0.52 eV wide at half its height in the cold, and 0.54 eV at 300 K. The two states' parabolas cross 2.3 eV up, which is the classical barrier to capture without light. Any error in HSE06's gap passes into these energies. Stiff modes rule the phonons' mean energy, so the Huang–Rhys factor is a lower bound. This isn't the light of a transition within Co's own d or f shells, which wasn't calculated. In our tests of an earlier version of this method in GaN, emission peaks were 0.15 to 0.9 eV too low, or 4 to 26% of its gap.", "Where Co has a partly filled d or f shell, its levels are less sure, since r²SCAN misplaces such a shell. The spin isn't settled, since in the first supercell, with one unpaired electron the charge of +1 lies only about 0.13 eV higher than with five.", "With the Fermi level at the valence-band top, the formation energy is 16.80 eV at a charge of −3 and 23.53 eV at −4. By these runs those charges are never stable, and in a larger cell the defect may not keep them.", "N₂ is taken as no richer than at 1000 K and 1 bar, and all else is at 0 K. With the Fermi level less than 0.24 eV below the conduction-band bottom its energy is below zero, so it would form until it had pushed the Fermi level back.", "The level (+2/+1) lies inside r²SCAN's own valence band, and would leave the gap if it moved with that edge to HSE06's. HSE06 often makes so wide a gap too narrow, by a few tenths of an eV or, in the widest, by over 2 eV, so levels may lie further from one edge or both than is given, and one just inside the true gap may be missed. The edges' error also passes into the formation energies of charged states, and of those with a shallow or localised carrier.", "The chemical potentials rest on energies at 0 K in r²SCAN, by our DFT code, of the elements, the host and any competing phases, each relaxed within its symmetry and searched for lower magnetic states in small cells. Those phases were picked from lists of known and predicted crystals by earlier calculations and learned potentials' estimates, so one may have been missed. Unmeasured cells that seem to be only the host with a little of the guest weren't counted."], "on HSE06": ["Our DFT code then relaxed the perfect cell and eleven of the defect's structures in HSE06, on the same lattice. The perfect cell's atoms moved by up to 0.01 Å, which gained 0.01 eV, and the defect's structures were given the same moves beforehand. The valence-band top and the gap of 5.23 eV are HSE06's by our DFT code for the crystal's own cell, whose atoms were relaxed likewise, but on a k-mesh and with its symmetry kept. That hardly changed the gap.", "At each structure's end our DFT code searched for a lower electronic state, with the net spin free. The atoms were held in that search, so it can miss a state that is lower only once they have moved. For the states that count it found none more than 0.03 eV lower.", "At a charge of +2 the defect was also relaxed from the structure and spin that it has in DD-RSH-CAM, which gave no clearly lower state that it holds tightly. At a charge of +1 the defect was also relaxed from the structure and spin that it has in DD-RSH-CAM, which gave no clearly lower state that it holds tightly.", "With r²SCAN, VASP also relaxed the states that are stable or nearly so in a larger supercell, of 128 atoms whose images lie 11.8 Å apart, and corrected them likewise. That changed their energies by +0.08 eV at +2, +0.01 eV at +1, +0.02 eV at 0, +0.02 eV at −1 and +0.03 eV at −2. HSE06 wasn't run in that cell, and its energies at those charges are given the same changes. Any other charge takes the change of the nearest one that was repeated.", "As the Fermi level rises through the gap, the defect's charge goes from +1 to 0, then −1. (+1/0) lies 0.46 eV above the valence-band top and 4.77 eV below the conduction-band bottom. (0/−1) lies 2.00 eV above the valence-band top and 3.23 eV below the conduction-band bottom.", "Counting from the valence-band top, the study from r²SCAN's energies, in the same gap, has (+2/+1) at 0.41 eV; (+1/0) at 1.08 eV; (0/−1) at 2.39 eV.", "At a charge of 0, with four unpaired electrons and 75% of the atoms' spin on one Co, it has 4 N at 1.93 to 1.96 Å, where Al had 4 N at 1.90 Å. At a charge of +1, with five unpaired electrons and 64% of the atoms' spin on one Co, it has 4 N at 1.89 Å, where Al had 4 N at 1.90 Å. At a charge of −1, with three unpaired electrons and 86% of the atoms' spin on one Co, it has 4 N at 2.02 Å, where Al had 4 N at 1.90 Å.", "The defect's own relaxation in HSE06 gained 0.04 eV at +2, 0.01 eV at +1, 0.02 eV at 0, 0.01 eV at −1, 0.01 eV at −2, 0.02 eV at −3 and 0.02 eV at −4.", "At a charge of 0 the defect can capture an electron from the conduction-band bottom, which frees 3.23 eV. The atoms then move, by 0.8 amu^½ Å in mass-weighted distance, and give 0.64 eV to phonons, so the emission peaks at 2.60 eV. Of that relaxation, 0.25 eV is the correction for the cell's size, mostly for the ions' polarisation beyond it. The motion and its forces are only those within the cell. By the forces that set off that motion, the phonons' mean energy is 88 meV, and so the Huang–Rhys factor is 7.2. That makes the band 0.56 eV wide at half its height in the cold, and 0.58 eV at 300 K. The two states' parabolas cross 2.6 eV up, which is the classical barrier to capture without light. Any error in HSE06's gap passes into these energies. Stiff modes rule the phonons' mean energy, so the Huang–Rhys factor is a lower bound. This isn't the light of a transition within Co's own d or f shells, which wasn't calculated. This hybrid's light, as it's calculated here, wasn't checked against measurement.", "Where Co has a partly filled d or f shell, its levels are less sure, since its starting structures and spins come from semilocal functionals, and a hybrid too can misplace such a shell.", "HSE06 often makes so wide a gap too narrow, by a few tenths of an eV or, in the widest, by over 2 eV, so levels may lie further from one edge or both than is given, and one just inside the true gap may be missed.", "The search can miss holes that are trapped on separate anions, and the hybrid was given a further start for them only where its notes say so, on one choice of atoms. So a state with several holes may lie lower than any here, by some tenths of an eV or more, which would move or add levels on the valence band's side."], "on DD-RSH-CAM": ["Our DFT code then relaxed the perfect cell and ten of the defect's structures in DD-RSH-CAM, on the same lattice. The perfect cell's atoms moved by up to 0.01 Å, which gained 0.00 eV, and the defect's structures were given the same moves beforehand. The valence-band top and the gap of 5.99 eV are DD-RSH-CAM's by our DFT code for the crystal's own cell, whose atoms were relaxed likewise, but on a k-mesh and with its symmetry kept. That hardly changed the gap. DD-RSH-CAM's share of exact exchange falls from 100% at short range to 23% at long range, which is the inverse of the crystal's electronic permittivity, and is half way between at 0.3 Å.", "At each structure's end our DFT code searched for a lower electronic state, with the net spin free. The atoms were held in that search, so it can miss a state that is lower only once they have moved. At a charge of +2 the state that counts is that search's, with opposed moments and no net spin, and lies 1.51 eV below the state with no net spin from which the search began, which is part of its gain on relaxing. At a charge of +1 the state that counts is that search's, with three unpaired electrons, and lies 0.50 eV below the state with one unpaired electron from which the search began, which is part of its gain on relaxing. At a charge of −4 the state that counts is that search's, with two unpaired electrons, and lies 1.39 eV below the state with no net spin from which the search began, which is part of its gain on relaxing.", "At a charge of +2 the defect was also relaxed from the structure and spin that it has in HSE06, which gave no clearly lower state that it holds tightly.", "With r²SCAN, VASP also relaxed the states that are stable or nearly so in a larger supercell, of 128 atoms whose images lie 11.8 Å apart, and corrected them likewise. That changed their energies by +0.08 eV at +2, +0.01 eV at +1, +0.02 eV at 0, +0.02 eV at −1 and +0.03 eV at −2. DD-RSH-CAM wasn't run in that cell, and its energies at those charges are given the same changes. Any other charge takes the change of the nearest one that was repeated.", "As the Fermi level rises through the gap, the defect's charge goes from +1 to 0, then −1. (+1/0) lies 0.47 eV above the valence-band top and 5.51 eV below the conduction-band bottom. (0/−1) lies 2.39 eV above the valence-band top and 3.59 eV below the conduction-band bottom.", "Counting from the valence-band top, the study from r²SCAN's energies, in HSE06's gap of 5.2 eV, has (+2/+1) at 0.41 eV; (+1/0) at 1.08 eV; (0/−1) at 2.39 eV. That puts (+2/+1) 4.82 eV, (+1/0) 4.15 eV and (0/−1) 2.84 eV below HSE06's conduction-band bottom.", "At a charge of 0, with four unpaired electrons and 82% of the atoms' spin on one Co, it has 4 N at 1.93 to 1.97 Å, where Al had 4 N at 1.90 Å. At a charge of +1, with three unpaired electrons and 74% of the atoms' spin on one Co, it has 4 N at 1.87 to 2.10 Å, where Al had 4 N at 1.90 Å. At a charge of −1, with three unpaired electrons and 92% of the atoms' spin on one Co, it has 4 N at 2.03 to 2.06 Å, where Al had 4 N at 1.90 Å.", "The defect's own relaxation in DD-RSH-CAM gained 1.60 eV at +2, 0.86 eV at +1, 0.02 eV at 0, 0.03 eV at −1, 0.04 eV at −2, 0.14 eV at −3 and 1.52 eV at −4.", "At a charge of 0 the defect can capture an electron from the conduction-band bottom, which frees 3.59 eV. The atoms then move, by 0.9 amu^½ Å in mass-weighted distance, and give 0.75 eV to phonons, so the emission peaks at 2.85 eV. Of that relaxation, 0.26 eV is the correction for the cell's size, mostly for the ions' polarisation beyond it. The motion and its forces are only those within the cell. By the forces that set off that motion, the phonons' mean energy is 89 meV, and so the Huang–Rhys factor is 8.4. That makes the band 0.61 eV wide at half its height in the cold, and 0.63 eV at 300 K. The two states' parabolas cross 2.7 eV up, which is the classical barrier to capture without light. Any error in DD-RSH-CAM's gap passes into these energies. Stiff modes rule the phonons' mean energy, so the Huang–Rhys factor is a lower bound. This isn't the light of a transition within Co's own d or f shells, which wasn't calculated. This hybrid's light, as it's calculated here, wasn't checked against measurement.", "Where Co has a partly filled d or f shell, its levels are less sure, since its starting structures and spins come from semilocal functionals, and a hybrid too can misplace such a shell.", "The search can miss holes that are trapped on separate anions, and the hybrid was given a further start for them only where its notes say so, on one choice of atoms. So a state with several holes may lie lower than any here, by some tenths of an eV or more, which would move or add levels on the valence band's side."]}, "run_times": ["HSE06 single point, with a search for lower states, in our DFT code, 2 runs (64 atoms): 99 to 401 s each on 8 vCPUs (AMD EPYC, Intel Xeon).", "HSE06 relaxation, with a search for lower states, in our DFT code, 12 runs (64 atoms): 53 to 2,298 s each on 8 vCPUs (AMD EPYC, Intel Xeon).", "HSE06 band edges of the host in our DFT code (16 atoms): 16 s on 16 vCPUs (AMD EPYC).", "HSE06 relaxation of the host's own cell in our DFT code (16 atoms): 155 s on 8 vCPUs (Intel Xeon).", "HSE06 band edges of the host in our DFT code (16 atoms): 84 s on 8 vCPUs (Intel Xeon).", "DD-RSH-CAM single point, with a search for lower states, in our DFT code, 2 runs (64 atoms): 124 to 256 s each on 8 vCPUs (AMD EPYC).", "DD-RSH-CAM relaxation, with a search for lower states, in our DFT code, 11 runs (64 atoms): 70 to 3,262 s each on 8 vCPUs (AMD EPYC, Intel Xeon).", "DD-RSH-CAM band edges of the host in our DFT code (16 atoms): 28 s on 16 vCPUs (AMD EPYC).", "DD-RSH-CAM relaxation of the host's own cell in our DFT code (16 atoms): 94 s on 8 vCPUs (AMD EPYC).", "DD-RSH-CAM band edges of the host in our DFT code (16 atoms): 79 s on 8 vCPUs (AMD EPYC).", "HSE06 single point of a reference in our DFT code, 2 runs (1 to 2 atoms): 12 to 349 s each on 8 vCPUs (AMD EPYC).", "r²SCAN single point, with a search for lower states, in our DFT code, 5 runs (64 atoms): 20 to 54 s each on 8 vCPUs (AMD EPYC).", "r²SCAN single point of a reference in our DFT code, 2 runs (1 to 2 atoms): 3 to 28 s each on 8 vCPUs (AMD EPYC)."]}